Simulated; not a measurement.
{"what": "Modifying a surface, as before an etch: added Cl, on bare Pt(110)", "coverage": "6 Cl atoms in the cell, which is 6.9 per nm², or 3/4 for each (1×1) cell of the unreconstructed face", "series": "The coverage changes, through 1, 2, 4, 6, 8, 12 and 16 in the cell.", "method": "Plane-wave PAW DFT in our DFT code, with a smooth cutoff centred on 570 eV, a shifted 3×4 mesh, a dipole correction, and Gaussian smearing of 0.2 eV, extrapolated to zero. Slabs and gases were relaxed in r²SCAN+rVV10. RPBE and rev-vdW-DF2 are single points on the r²SCAN+rVV10 structures and lattice, and of those only rev-vdW-DF2 has dispersion. The cell keeps the untreated lattice, so a modified layer can be strained. Energies have no zero-point, thermal or spin–orbit terms, and none is a barrier. Each slab's energy had a search for lower electronic states, spin-polarised ones included. Each gas is the lowest of a few shapes, in each functional's own lowest spin, which needn't be the measured ground state.", "starting_surface": "Pt₆₄, over 87.2 Å². The slab was cut from the bulk crystal, with 8 atomic layers. The lowest 3 are held at the bulk's places. It lacks any reconstruction that needs a larger cell or another number of atoms, which the real clean face can have.", "search": "Basin hopping with short anneals, on the learned potentials PET-MAD-XS and PET-MAD-S (1.6), which have no spin, tried 7,577 structures, with the added atoms on the surface, in its bonds and beneath it. From the lowest, 200 more were tried on another learned potential. The surface's own atoms could move, but none was added or lost. A structure didn't count if a molecule had come off, if two like added atoms had bonded, if one lay among the held atoms, or if it stood over 6 Å above the starting top. DFT calculated 20 of them and relaxed 19, with PET-MAD-S choosing the optimiser's steps. The lowest in this cell needn't be the real surface's form, nor one that it can reach.", "known_errors": "This kind's check against measurements passed for structures, and missed for energies and levels. In r²SCAN+rVV10, 25 bond lengths of adatoms on metals, Si and Ge were off by a mean 1.3% (0.03 Å), and the commonest site was right in all 30 layers, though for I on Ni(100) the lowest structure was a rebuilt one, and not the measured overlayer. It overbound H, O, Cl and I on metals by a mean 12% of the bond to the free atom (0.41 eV in 14 cases, against a mark of 8%), and by 28% in the four with a halogen. On those 14, rev-vdW-DF2 erred by 12% and RPBE by 5%. They take the lowest calculated coverage, which can be below the measured one. In r²SCAN+rVV10, eight changes of a work function, ionisation energy or electron affinity were off by a mean 38% (0.51 eV, against a mark of 25%), and 11 of 12 measured signs were right. The largest error was 87% (2.6 eV), for O on diamond, where the search found a rebuilt layer that the real surface needn't have. Against nine measured enthalpies of reactions among main-group gases, the bare electronic energies were off by a mean 2% (0.16 eV) in r²SCAN+rVV10, 8% in RPBE, 5% in rev-vdW-DF2 and 2% in HSE06. Against four of tungsten's fluorides, which also lack spin–orbit coupling, r²SCAN+rVV10 overbound by a mean 7% (0.9 eV). Removal energies haven't been checked against measurements, and aren't etch rates. They can jump by several eV between coverages, with how well the hole heals. Of about 1,600 whose remaining atoms another calculation also reached, a fifth were over 10% lower with the rest in its lowest known form. RPBE's removal energies can be far below the others'. In one test each on Si, TiN and HfO₂, relaxing the slabs in RPBE at its own volume raised them by 1, 5 and 19% (up to 0.65 eV), which closed under a fifth of that difference. A second search, twice as hard and from another seed, ended over 0.05 eV a cell above or below the first in 3 of 78 plain overlayers, and in 33 of 76 rebuilt layers. Those 33 differed by a median 3% of the mean reaction energy (0.04 eV), and four by over 10%. On the same structures and one k-point, VASP differed from our DFT code by a mean 0.7% in both 173 reaction energies (0.01 eV) and 100 removal energies (0.03 eV).", "doubts": ["Some of these results are doubtful; see the notes after them."], "lowest_structure_in_r²SCAN+rVV10": "The added atoms lie on the surface, and break none of its back bonds.", "reaction_energies_eV (negative is downhill)": [{"reaction": "1/2 Cl₂(g) → Cl(surface)", "mean_from_the_starting_surface": {"r²SCAN+rVV10": -1.93, "RPBE": -1.31, "rev-vdW-DF2": -1.75}, "methods_on_its_sign": "they agree", "mean_from_4_to_6_in_the_cell": {"r²SCAN+rVV10": -1.43, "RPBE": -0.8, "rev-vdW-DF2": -1.27}}, {"reaction": "Cl(g) → Cl(surface)", "mean_from_the_starting_surface": {"r²SCAN+rVV10": -3.24, "RPBE": -2.6, "rev-vdW-DF2": -3.16}, "methods_on_its_sign": "they agree"}, {"reaction": "HCl(g) → Cl(surface) + 1/2 H₂(g)", "mean_from_the_starting_surface": {"r²SCAN+rVV10": -0.97, "RPBE": -0.4, "rev-vdW-DF2": -0.89}, "methods_on_its_sign": "they agree"}], "taking_off_an_atom": {"about": "The energy to take one atom of the surface into the gas, alone or with ligands from within 5 Å. PET-MAD-S ranked up to 12 unlike atoms that have enough within that reach, mostly with only their own and the nearest others, and DFT relaxed what the easiest of those left behind. That had no further search, so each value is an upper bound on its reaction's energy in this cell. A lone atom was taken from a modified site. Bonds and moves are net changes, since a like atom can drop into the hole. Only these products were tried.", "from_this_surface": [{"leaves_as": "PtCl(g)", "its_unpaired_electrons_in_r²SCAN+rVV10": 1, "energy_eV": {"r²SCAN+rVV10": 5.5, "RPBE": 3.66, "rev-vdW-DF2": 5.17}, "methods_on_the_sign": "they agree", "bonds_cut": {"Pt–Pt": 7}, "its_ligands": "It had 1 of its 1 ligand already.", "atoms_tried": 11, "largest_move_of_the_rest_Å": 0.17, "doubts": ["Some of these results are doubtful; see the notes after them."], "notes_on_the_results": {"doubts": ["In r²SCAN+rVV10 the program warned of: unconfirmed nonmagnetic state."]}}, {"leaves_as": "PtCl₂(g)", "its_unpaired_electrons_in_r²SCAN+rVV10": 2, "energy_eV": {"r²SCAN+rVV10": 4.11, "RPBE": 1.9, "rev-vdW-DF2": 3.82}, "methods_on_the_sign": "they agree", "bonds_cut": {"Pt–Pt": 7, "Pt–Cl": 2}, "net_bonds_gained_by_the_rest": {"Pt–Cl": 1}, "its_ligands": "It had 2 of its 2 ligands already.", "atoms_tried": 9, "largest_move_of_the_rest_Å": 1.65, "doubts": ["Some of these results are doubtful; see the notes after them."], "notes_on_the_results": {"doubts": ["In r²SCAN+rVV10 the program warned of: unconfirmed nonmagnetic state."]}}, {"leaves_as": "PtCl₄(g)", "its_unpaired_electrons_in_r²SCAN+rVV10": 2, "energy_eV": {"r²SCAN+rVV10": 6.31, "RPBE": 3.57, "rev-vdW-DF2": 5.78}, "methods_on_the_sign": "they agree", "bonds_cut": {"Pt–Pt": 7, "Pt–Cl": 5}, "its_ligands": "It had 1 of its 4 ligands, and took 3 from other atoms.", "atoms_tried": 4, "largest_move_of_the_rest_Å": 0.36, "doubts": ["Some of these results are doubtful; see the notes after them."], "notes_on_the_results": {"doubts": ["It's magnetic in r²SCAN+rVV10 (7.2 μB over all atoms) but hardly or not at all in RPBE, so that may be r²SCAN's known excess of magnetism."]}}], "from_the_starting_surface": [{"leaves_as": "Pt(g)", "its_unpaired_electrons_in_r²SCAN+rVV10": 2, "energy_eV": {"r²SCAN+rVV10": 6.12, "RPBE": 4.68, "rev-vdW-DF2": 5.86}, "methods_on_the_sign": "they agree", "bonds_cut": {"Pt–Pt": 7}, "atoms_tried": 3, "largest_move_of_the_rest_Å": 0.16, "doubts": ["Some of these results are doubtful; see the notes after them."], "notes_on_the_results": {"doubts": ["It's magnetic in r²SCAN+rVV10 (15.1 μB over all atoms) but hardly or not at all in RPBE, so that may be r²SCAN's known excess of magnetism.", "In r²SCAN+rVV10 the program warned of: unconfirmed state.", "In RPBE the program warned of: unconfirmed state.", "In rev-vdW-DF2 the program warned of: unconfirmed state."]}}]}, "the_modified_layer": {"about": "All in r²SCAN+rVV10, as means over each group. For the surface's own atoms, two numbers are the values before and after the modification. Bonds are judged by distance. A back bond joins two of the starting surface's atoms, other than H and terminal groups, and counts as broken once it's 25% longer or another atom has gone into it. ICOHP (more negative for a stronger covalent bond, and not a bond energy) and the bond order ICOBI come from our DFT code's own, still provisional projection, and compare only between bonds of the same elements. Bader's charges are left out where their basins are in doubt. Löwdin's depend on the projection, and show only trends.", "added_atoms": [{"atoms": "4 Cl, bonded to 2 Pt", "height_over_those_Å": 1.72, "Bader_charge_e": -0.3, "Löwdin_charge_e": -0.23, "Cl–Pt": {"length_Å": 2.414, "range_Å": [2.35, 2.47], "ICOHP_eV": -2.14, "ICOBI": 0.33}}, {"atoms": "2 Cl, bonded to 1 Pt", "height_over_those_Å": 2.23, "Bader_charge_e": -0.33, "Löwdin_charge_e": -0.29, "Cl–Pt": {"length_Å": 2.236, "ICOHP_eV": -3.55, "ICOBI": 0.52}}], "lowest_and_highest_added_atom_over_the_starting_top_Å": [1.73, 2.29], "mean_distance_to_the_nearest_like_added_atom_Å": {"Cl": 3.77}, "the_surface's_atoms": [{"atoms": "6 Pt, bonded to 1 Cl of the added atoms", "rise_Å": 0.03, "Bader_charge_e": [-0.03, 0.17], "change_of_Löwdin_charge_e": 0.18, "size_of_the_Hirshfeld_moment_μB": [0.37, 0], "back_bonds_an_atom": {"before": 7.0, "kept": 7.0}, "kept_back_bonds": {"to": "Pt", "length_Å": [2.706, 2.732], "ICOHP_eV": [-1.25, -1.15], "ICOBI": [0.221, 0.196]}}, {"atoms": "2 Pt, bonded to 2 Cl of the added atoms", "rise_Å": 0.24, "Bader_charge_e": [-0.03, 0.27], "change_of_Löwdin_charge_e": 0.28, "size_of_the_Hirshfeld_moment_μB": [0.37, 0], "back_bonds_an_atom": {"before": 7.0, "kept": 7.0}, "kept_back_bonds": {"to": "Pt", "length_Å": [2.706, 2.816], "ICOHP_eV": [-1.25, -1.02], "ICOBI": [0.221, 0.18]}}], "broken_back_bonds_in_the_cell": 0, "the_cell's_net_and_summed_absolute_moments_μB": {"before": [19.29, 19.3]}}, "levels_eV": {"work_function_before_and_after": {"r²SCAN+rVV10": [5.34, 6.34], "RPBE": [5.12, 6.02], "rev-vdW-DF2": [5.57, 6.29]}, "its_change": {"r²SCAN+rVV10": 1.0, "RPBE": 0.9, "rev-vdW-DF2": 0.72}}, "other_structures": {"others_that_r²SCAN+rVV10_relaxed_to_within_0.01_to_0.2_eV_a_cell": 9, "some_with_other_sites_or_bonds (which needn't be the next lowest)": [{"r²SCAN+rVV10_energy_above_this_one_eV_a_cell": 0.08, "added_atoms": "6 Cl bonded to 2 Pt. Broken bonds of the surface's own: 5."}]}, "structure": {"about": "Relaxed in r²SCAN+rVV10, in Cartesian Å, and without its 40 deepest atoms.", "cell": [[11.102, 0.0, 0.0], [0.0, 7.851, 0.0], [0.0, 0.0, 29.0]], "added": ["Cl 0.22 0.00 13.89", "Cl 0.22 3.93 13.89", "Cl 4.18 3.91 13.57", "Cl 4.18 7.84 13.57", "Cl 8.25 1.96 13.34", "Cl 8.25 5.89 13.34"], "others": ["Pt 8.23 3.93 11.85", "Pt 8.23 0.00 11.85", "Pt 0.06 0.00 11.66", "Pt 0.06 3.93 11.66", "Pt 5.50 3.93 11.63", "Pt 5.50 0.00 11.63", "Pt 2.83 0.00 11.62", "Pt 2.83 3.93 11.62", "Pt 9.71 5.89 10.42", "Pt 9.71 1.96 10.42", "Pt 6.99 1.96 10.39", "Pt 6.99 5.89 10.39", "Pt 1.39 5.89 10.36", "Pt 1.39 1.96 10.36", "Pt 4.18 5.89 10.26", "Pt 4.18 1.96 10.26", "Pt 11.08 3.93 9.00", "Pt 11.08 0.00 9.00", "Pt 8.35 3.93 8.98", "Pt 8.35 0.00 8.98", "Pt 5.60 3.93 8.97", "Pt 5.60 0.00 8.97", "Pt 2.76 0.00 8.95", "Pt 2.76 3.93 8.95"]}, "notes_on_the_results": {"doubts": ["In r²SCAN+rVV10 the program warned of: unconfirmed nonmagnetic state.", "Of the starting surface: It's magnetic in r²SCAN+rVV10 (19.3 μB over all atoms) but hardly or not at all in RPBE, so that may be r²SCAN's known excess of magnetism.", "Of the starting surface: In r²SCAN+rVV10 the program warned of: unconfirmed state.", "Of the starting surface: In RPBE the program warned of: unconfirmed state.", "Of the starting surface: In rev-vdW-DF2 the program warned of: unconfirmed state."]}, "run_times": ["r²SCAN+rVV10 relaxation of the starting surface in our DFT code, with other functionals' single points (64 atoms): 4,188 s on 16 vCPUs (AMD EPYC).", "r²SCAN+rVV10 relaxations of a gas in our DFT code, with other functionals' single points, 8 runs (1 to 5 atoms): 29 to 3,098 s each on 8 vCPUs (AMD EPYC, Intel Xeon).", "relaxations with the treatment undone, on the learned potential PET-MAD-S (1.6): 26 s on 32 vCPUs (AMD EPYC).", "r²SCAN+rVV10 relaxations of the surfaces that products leave behind, in our DFT code, with other functionals' single points, 2 runs (63 to 68 atoms): 1,064 to 6,498 s each on 32 vCPUs (AMD EPYC).", "basin hopping on the learned potentials PET-MAD-XS and PET-MAD-S (1.6), 2 runs (70 atoms): 654 to 701 s each on 16 vCPUs (AMD EPYC, Intel Xeon).", "random changes to structures, with no calculation: 6 s on 4 vCPUs (AMD EPYC).", "relaxations with a learned potential, and not DFT (70 atoms): 19 s on one shared H100.", "r²SCAN+rVV10 relaxations of a coverage's candidates in our DFT code, with other functionals' single points (70 atoms): 14,204 s on 32 vCPUs (AMD EPYC).", "a look for atoms to remove, on the learned potential PET-MAD-S (1.6): 29 s on 32 vCPUs (AMD EPYC 9755)."]}